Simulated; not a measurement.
{"formula": "La6Ag2In", "space_group": "Immm", "property": "Bader charges", "method": {"name": "r²SCAN, with Bader's analysis of the density", "program": "our DFT code", "known_error": "In our tests on over 100 crystals, our DFT code's and VASP's mean charges of an element differed by 0.01 e in the median, and by about 0.3 e at most, in perchlorates, where our DFT code's match a calculation with all the electrons."}, "notes": ["Sites are numbered by element in the order of the structure's list, and are given only where an element's atoms differ by 0.05 e or more.", "A Bader charge is not an oxidation state: in a salt it's usually smaller, and in an alloy it also counts how the atoms share the space.", "Our own script averages the atoms' charges, and gives any maximum of the density on a bond between two like atoms of a non-metal or metalloid to those atoms.", "Electrons between the atoms, as in an electride, count as an atom's unless the density has a maximum there."], "values": {"mean_charges_e": {"La": 0.77, "Ag": -1.4, "In": -1.84}, "charges_of_unlike_sites_e": {"La1": 0.66, "La2": 0.83, "La3": 0.83, "Ag1": -1.33, "Ag2": -1.46, "In1": -1.97, "In2": -1.71}, "mean_basin_volumes_Å3": {"La": 31.4, "Ag": 30.9, "In": 42.5}}, "structure": {"cell": {"a": 10.298, "b": 10.579, "c": 10.752}, "sites": [["La", "8l", 0, 0.3007, 0.2442], ["La", "8m", 0.2204, 0, 0.1778], ["La", "8n", 0.2726, 0.3176, 0], ["Ag", "4g", 0, 0.1382, 0], ["Ag", "4i", 0, 0, 0.3712], ["In", "2b", 0, 0.5, 0.5], ["In", "2d", 0.5, 0, 0.5]], "relaxed_in": "r²SCAN", "starting_structure": "a calculated one from the Alexandria database"}, "ground_state": {"method": "r²SCAN", "program": "our DFT code", "energy_above_hull_meV_per_atom": 53, "magnetic_order": "none"}, "run_times": {"this_property": ["Our DFT code, r²SCAN single point with Bader charges (18 atoms, 192 k-points): 17 s on 16 vCPUs (AMD EPYC)."]}}